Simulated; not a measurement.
{"film": "Ni", "face": "Ni(111)", "precursor": "NiCp(NO)", "co_reactants": ["N2H4"], "abbreviations": {"CpH": "cyclopentadiene, C5H6", "Cp": "cyclopentadienyl, C5H5"}, "about": "A calculated cycle of thermal atomic layer deposition (ALD), in growth on one face of the film itself, so it says nothing of nucleation on another material. Its values are calculated, and use a measurement only where they say so. The precursor and the process may never have been tried, and volatility wasn't calculated. * marks an adsorbed species, (g) a gas and (s) a solid. Formulas show which atoms are joined, and no multiple bonds.", "caveat": "In rev-vdW-DF2's tests of this slab with Cl, CO and an adatom, a finer k-mesh than the energies' moved an energy of adsorption by up to 0.01 eV (0.8%), a wider cell (where the site was the same) by 0.007 eV (0.4%), and more held layers by 0.01 eV (0.6%), where the percentages are of those energies' mean size. r²SCAN+rVV10 makes the clean slab a stronger magnet than rev-vdW-DF2 does (0.81 μB an atom against 0.65), and can stand apart on it: counted from CH₄ and H₂, it puts a C atom 0.48 eV higher, against at most 0.13 on the pure metals without spin.", "series": ["Thermal ALD on Ni(111) with N2H4, in which the metal's precursor changes", "Thermal ALD on Ni(111) from NiCp(NO), in which the co-reactant changes", "Thermal ALD from NiCp(NO) and N2H4, in which the film or its face changes"], "conditions": "NiCp(NO) at 10 Pa for 2 s, then N2H4 at 100 Pa for 10 s, each followed by 5 s in vacuum.", "method": {"slab": "The slab was cut from the crystal at rev-vdW-DF2's lattice (a = 3.497 Å), and is 6.1 Å thick, with its lowest 50% of atoms held. It's a magnet in rev-vdW-DF2, with up to 0.7 μB on an atom, and the learned potentials that proposed its structures take no spin.", "dft": "Plane-wave PAW DFT in our DFT code. Each adsorbed fragment and each step was calculated alone on a slab about 11 to 14 Å wide. Learned potentials proposed poses and paths, and rev-vdW-DF2 gave the structures and the adsorbates' harmonic vibrations. r²SCAN+rVV10, optB88-vdW and RPBE are single points on those. optB88-vdW is close kin to rev-vdW-DF2, so their agreement shows little. RPBE has no dispersion, and can leave a molecule unbound on those structures, which acts as a false barrier to its landing, so its kinetics means little for bulky precursors.", "network": "The steps were listed by rule: the loss of each ligand, the scissions of small fragments, chosen transfers of H and of ligands, and the ways to volatile products. A step outside that list may be faster. A metal complex or silane that any of our cycles doses is taken only in the pose in which it lands, even where a step makes it on the face. Some have a form that is lower by 0.2 to about 2 eV, so such a step can be far too slow. A larger ligand breaks down only by the one or two routes that a rough search with the learned potential PET-MAD found easiest, and takes H in one order. That choice matters: for one Ru precursor, adding other cycles' carbon fragments cut the growth 7 to 600 times, and the precursor's own deposition thousands of times.", "rates": "Harmonic transition-state theory, on the adsorbates' own modes less a saddle's lowest, with those under 50 cm⁻¹ raised to that, and ideal gases with their full entropy. There's no tunnelling, and equivalent paths count once. Diffusion and a molecule's landing in its adsorbed state are assumed to have no barrier. An atom joins or leaves a solid, with no barrier, as a bare adatom. On a flat face a lone one usually lies well above the solid, so the last ligand may leave more easily at a real step or island. A metal atom can also do so with one of the face's O, as at a kink, and in a further run with one halogen. Either can give etching, which may or may not be real. Where DFT's layers of a compound film's own elements, or of Al or Zn, gather into islands, atoms also pass straight between those and the solids, which can speed etching as well as growth, though a step's values are a lone adatom's. Other atoms first have to leave theirs.", "simulation": "Our own mean-field rate equations, with 15 sites a nm² and nothing fitted to measurements, ran from the clean face for up to 100 cycles. Residues can go on building up for thousands, so even a growth that isn't marked as still changing may later fall, or stop. By-products never return, one with a metal, Si or B but no C or H leaves no faster than its vapour pressure in that functional allows (where it isn't also a reactant, and the calculated solids and 100 Pa of O2 can make it up; RPBE's is often many powers of ten above the others', and can give false etching), and the face keeps its structure. In a cycle, residues stay on top and block the face, and a solid that their chemical potentials favour is only noted. The precursor was also run by itself, on the steps that all its cycles on this face share, and once more with its metal's carbides, nitrides, oxides and phosphides free to grow and one atomic layer of the film within reach. Any carbon of its own can also become graphite, with no barrier, in a third such run, and in no other. In those three its own O, and its N except on a nitride, are crowded as its other fragments are. No other solid has a surface of its own, so the model can miss the growth of an oxide that ends a real window. The cycles ended sooner only where they repeated exactly, or were very slow to integrate. Any others are marked as still changing if their deposit varied by over 5% plus 0.005 atoms a nm² in the last 30, unless they swing. A swing's mean can depend on the time steps. Bare foreign adatoms that are under 1e-20 a site name no solid, unless the face also holds islands of them, or bare carbon chains.", "crowding": "A fragment's binding weakens as in DFT's layers of it, or of one with the same two or more atoms other than H, and steeply beyond the densest, which a small cell can make too sharp for a large ligand. Any other, and NH3, is raised by the layer's spreading pressure times its van der Waals footprint, and if it's volatile by at most its binding. Any attraction in DFT's layers is left out, unless single atoms gather into islands. A gas with a calculated vapour pressure counts as volatile above 1e-4 Pa, a sharp switch that can itself start or stop the growth. Only this cycle's own layers lend their curves, so another cycle on this face may crowd the same fragment differently. A molecule that may lie on top of the layer takes almost no room, so one that evaporates slowly can pile up past a layer. A metal complex's saddle is raised as its reactants are, and any other by the mean of its two sides. There are no hydrogen bonds between unlike species, so NH3 and H2O are hindered too much. In 5678 of our rev-vdW-DF2 calculations of a fragment or a saddle in a layer of another, made after this rule was chosen, the mean rise was 0.52 eV, and 0.80 eV by this rule, whose mean error was 0.50 eV (77% of the rises' mean size). 40% of those layers were of O, CO, Cl or F, and 75% on pure metals. A full layer can jam, since a step's products need their whole size in it, which can give a false lack of growth. Growth can be very sensitive to those sizes: making one residue 7% smaller cut one cycle's a hundredfold, and giving fragments that differ only in H their own sizes, in place of one, moved some onsets by over 200 K, in several functionals alike. The model also assumes that H crowds only H, that bare metal atoms crowd only each other, that a co-reactant's own O, N, halogen, Si, B, Al or Zn species crowd only each other (but for O beside a halide or oxide precursor), and that all the rest crowd each other. In DFT's layers those groups do crowd each other. The assumption stands in for a real layer's defects and for reactions on top of it, so the groups' amounts can add up to more than a real face holds. One further run has a single group. Where a layer was calculated in two cells, and its lone fragment binds more strongly in the wider one than in the narrower, that gain is left out, as is any smaller repulsion."}, "checks_against_measurements": ["This model missed our pass mark against published processes (70% of each outcome right, and temperatures within 50 K, better than guessing their median and 75% in order). So did an earlier version, whose cases guided its changes. It ran at its own doses, on flat faces, and is fitted to no case, but wasn't built blind to any. Growth counted, self-limited or not, at any temperature that the paper tried, unless one foreign solid stayed favoured. The figures are rev-vdW-DF2's. Its new cases are too few for a pass. Of 6 processes that grew the metal, it grew it in 3, but all of those are just old cases with one more dose. In 6 that grew an oxide or a nitride, it grew no metal, but nothing else either. For 7 precursors, its temperatures of decomposition were a mean 219 K from the published ones (42% of the absolute temperature; +162 K with its sign), or 120 K (23%; +40 K) if their carbon can become graphite, against 85 K for guessing their median. Many of the published ones are only upper bounds, and one is disputed. On the old cases, which are no test of the changes, it grew the metal in 19 of the 24 that did (RPBE in 4, and rev-vdW-DF2 in 2 if every adsorbate crowds every other), and wrongly in 3 of the 11 that didn't. It was off by 78 K (16%; +58 K) in 18 lowest reported temperatures of growth, against 47 K for guessing, and by 267 K (50%; +255 K) in 8 of decomposition, or 126 K (24%; +37 K) with graphite, against 86 K. Temperatures outside 50 to 650 °C count as those ends, and without graphite 9 of the 15 precursors didn't decompose below 650 °C. Most of the processes that grew the metal burn the ligands of Ru, Rh or Ir, and none confirms the model's growth from a chloride, or of a silicide or an aluminide.", "The model also missed our pass mark on published processes for Co, Cu, Ni, Pt, W and four nitrides, with no silicide or aluminide among them. They were listed beforehand, but the model was then changed after runs on closely related cycles, and a few weren't calculated. In rev-vdW-DF2 it grew the metal in 13 of 15 that did (7 if every adsorbate crowds every other, and 4 in RPBE), though two of those were only a Cu precursor's own decomposition. The count stayed at 13 until more of nitrogen's steps were added, which made it 14, but that came after these results had been seen, so the gain is no test. It grew the metal in just 2 of 12 more that had been set aside as poorer tests. It grew a conducting nitride in 2 of 10 that did, and only from 450 °C. Of 28 that gave an oxide, another nitride or nothing, it wrongly grew the conductor in 11 (4 with that crowding), and nothing in 14. With O₂ or O₃ as the only co-reactant, all 12 processes of Co, Cu, Ni and W really gave oxides, but it gave the metal in 7. It was off by a mean 122 K (23% of the absolute temperature; +89 K with its sign) in 11 lowest reported temperatures of growth, most of all on the nitrides, against 79 K for guessing their median. In 11 temperatures of decomposition, many only bounds and none on Cu or Ni, it was off by 264 K (51%; +264 K), or 135 K (26%; +84 K) with graphite, against 66 K. Those figures count as 650 °C the 2 that didn't grow below that, and the 7 that didn't decompose (1 with graphite).", "Against the tabulated enthalpies of 26 whole reactions of 12 precursors (halides, carbonyls and RuO₄), for each molecule of precursor, the mean absolute error was 1.57 eV (47% of the mean size) in rev-vdW-DF2, 1.59 (47%) in r²SCAN+rVV10, 1.94 (57%) in optB88-vdW and 1.76 (52%) in RPBE. Every one was too far uphill in every method, so the methods' spread doesn't show this error. VASP repeated three of them in all but RPBE, and was a further 0.05 to 0.36 eV uphill (2% to 13% of the error). In rev-vdW-DF2, 93 differences between them of over 0.3 eV (5.1 on average) were 15% off, and 95% had the right sign. So rev-vdW-DF2 missed our pass mark (0.5 eV and 15%). For 3 that burn two precursors' ligands, the mean absolute error was 5.53 eV (8.9% of the mean size) in rev-vdW-DF2, 4.46 (7.1%) in r²SCAN+rVV10, 5.67 (9.1%) in optB88-vdW and 4.88 (7.8%) in RPBE. So rev-vdW-DF2 missed our pass mark (the same).", "Against 15 barriers of small molecules on Ru, Rh, Ir and NiAl, derived from measurements (three are those of functionals that match molecular beams, one of them RPBE), the mean absolute error was 0.41 eV (46% of the mean size) in rev-vdW-DF2, 0.50 (55%) in r²SCAN+rVV10, 0.35 (39%) in optB88-vdW and 0.16 (18%) in RPBE. On average rev-vdW-DF2 put the 7 from the gas 0.56 eV (77%) too low, the 5 splittings on the surface 0.29 eV (31%) too low and the 3 recombinations 0.28 eV (22%) too high. In rev-vdW-DF2, 29 differences between them of over 0.2 eV (0.87 on average) were 58% off, and 86% had the right sign. So rev-vdW-DF2 missed our pass mark (0.2 eV and 25%, with differences under 50% off and 85% right in sign). RPBE met it. Trends between faces are barely tested. No measured case had a halogen, a precursor or a large ligand, or was on Mo or a silicide.", "Against 9 binding energies of H, O and small molecules on Ru, Rh and Ir, derived from measurements, the mean absolute error was 0.33 eV (29% of the mean size) in rev-vdW-DF2, 0.49 (43%) in r²SCAN+rVV10, 0.33 (29%) in optB88-vdW and 0.29 (25%) in RPBE. In rev-vdW-DF2, all of them were too strong. RPBE's error is mostly that of NH₃ and two alkanes, which it binds too weakly or not at all. In rev-vdW-DF2, 7 differences between them of over 0.2 eV (0.61 on average) were 25% off, and 100% had the right sign. So rev-vdW-DF2 missed our pass mark (0.2 eV and 25%, with differences under 50% off and 85% right in sign). Trends between faces are barely tested. No measured case had a halogen, a precursor or a large ligand, or was on Mo or a compound."], "this_network": {"fragments": 83, "steps": {"with a saddle": 120, "with an estimated top": 2}, "layers": 18}, "how_steps_are_given": "Each functional's list is the reaction energy and the barrier (electronic, in eV), and log10 of the rate constant per second at 200, 300 and 400 °C. All are for the bare face, and count from reactants that lie apart, so crowding changes them. A rate is the constant times each reactant's coverage, and a landing's is for one site at its dose's pressure. The bonds and the prefactor are rev-vdW-DF2's, and the prefactor goes with the electronic barrier at 300 °C. The lists of fastest steps rank only scissions, chosen transfers and desorption, and not additions or most other reverse steps, which may be faster.", "cycle": {"simulation": "rev-vdW-DF2's at 350 °C", "outcome": "self-limited growth", "its last cycle's balance for each Ni atom, to two figures, without traces but with side reactions, which an endless supply of gas can make huge": "NiCp(NO)(g) + 760 N2H4(g) → Ni(s) + 0.84 NHNH(g) + 4.8 HCN(g) + 0.16 CO(g) + 1500 H2(g) + 760 N2(g) + 0.77 NO(g)", "route": "One closed route along that cycle's net flows, for one unit of Ni. Others run beside it, so its net reaction needn't be the balance.", "net": {"reaction": "NiCp(NO)(g) + 5/2 N2H4(g) → Ni(s) + 5 HCN(g) + 5 H2(g) + NO(g)", "electronic energy, and free energy at 200, 300 and 400 °C with each gas at 1 bar, in eV": {"rev-vdW-DF2": [6.34, -0.23, -1.3, -2.38], "r²SCAN+rVV10": [6.87, 0.3, -0.76, -1.84], "optB88-vdW": [5.75, -0.82, -1.89, -2.97], "RPBE": [5.47, -1.1, -2.17, -3.25]}, "agreement": "The functionals agree on the sign at 300 °C, where they differ by up to 1.41 eV, or 92% of its mean size.", "by_other_methods": {"about": "Enthalpy at 298 K, partly from measurement. The gases and the solid's free atoms are in each method, in Gaussians, with rev-vdW-DF2's vibrations. The atoms condense by their elements' measured enthalpies of sublimation (CRC Handbook, 2000), and a compound forms from its elements in rev-vdW-DF2. It has no spin–orbit coupling, whose lowering of a heavy atom would put deposition further downhill. No rate or simulation uses it. Against the tabulated enthalpies of 12 reductions of gaseous halides and oxides by H₂, the mean absolute error was 0.46 eV (20% of the mean size) in ωB97M-V, 0.55 (23%) in ωB97M(2) and 0.35 (15%) in CCSD(T). So ωB97M-V missed our pass mark (0.5 eV and 15%). On the 26 reactions by which the slabs' methods were checked, the mean absolute error was 0.72 eV (21% of the mean size) in ωB97M-V, 0.85 (25%) in ωB97M(2) and 0.32 (9.4%) in CCSD(T). On the 3 that burn ligands, the mean absolute error was 1.68 eV (2.7% of the mean size) in ωB97M-V, 1.68 (2.7%) in ωB97M(2) and 0.32 (2.1%) in CCSD(T) (on the 1 that gave a value). No scored case had Rh or Ir. The double hybrid ωB97M(2) can break down on Ni and Co complexes: it gives 4.0 eV for Ni(CO)4 → Ni + 4 CO, over twice CCSD(T)'s 1.9. No scored case had Co.", "enthalpy_at_25_°C_eV": {"CCSD(T)": 3.7, "ωB97M-V": 3.11, "ωB97M(2)": 4.41}}}, "doses": [{"dose": "NiCp(NO)", "sum": "NiCp(NO)(g) → Ni(s) + CCHCCHC* + 3/2 H2(g) + NO(g)", "steps": [{"step": "NiCp(NO)(g) → NiCp(NO)*", "rev-vdW-DF2": [-2.17, 0.0, 3.8, 3.8, 3.7], "r²SCAN+rVV10": [-2.57, 0.0, 3.8, 3.8, 3.7], "optB88-vdW": [-2.23, 0.0, 3.8, 3.8, 3.7], "RPBE": [-0.56, 0.0, 3.8, 3.8, 3.6]}, {"step": "NiCp(NO)* → Ni(Cp)* + NO*", "rev-vdW-DF2": [-0.26, 0.44, 8.9, 9.7, 10.3], "r²SCAN+rVV10": [-0.06, 0.52, 8.1, 9.1, 9.7], "optB88-vdW": [-0.25, 0.44, 8.9, 9.7, 10.3], "RPBE": [-0.53, 0.38, 9.6, 10.3, 10.8], "bonds_at_the_saddle": "Ni–N 2.29 Å", "log10_prefactor": 13.6}, {"step": "Ni(Cp)* → Ni* + (Cp)*", "rev-vdW-DF2": [0.13, 0.41, 8.2, 8.8, 9.2], "r²SCAN+rVV10": [0.18, 0.49, 7.2, 8.0, 8.6], "optB88-vdW": [0.22, 0.5, 7.1, 7.9, 8.5], "RPBE": [0.79, 1.14, 0.3, 2.3, 3.7], "bonds_at_the_saddle": "Ni–C 2.63 Å", "log10_prefactor": 12.3}, {"step": "(Cp)* → CHCHCHCHCH*", "rev-vdW-DF2": [0.52, 0.9, 3.6, 5.2, 6.3], "r²SCAN+rVV10": [0.49, 0.91, 3.6, 5.1, 6.3], "optB88-vdW": [0.61, 0.97, 2.9, 4.6, 5.8], "RPBE": [0.7, 1.02, 2.4, 4.2, 5.4], "bonds_at_the_saddle": "C–C 2.04 Å", "log10_prefactor": 13.2}, {"step": "CHCHCHCHCH* → CHCHCCHCH* + H*", "rev-vdW-DF2": [-0.2, 0.35, 10.6, 11.0, 11.4], "r²SCAN+rVV10": [-0.29, 0.24, 11.8, 12.1, 12.2], "optB88-vdW": [-0.19, 0.39, 10.2, 10.7, 11.1], "RPBE": [-0.16, 0.39, 10.1, 10.7, 11.1], "bonds_at_the_saddle": "C–H 1.65 Å", "log10_prefactor": 14.1}, {"step": "CHCHCCHCH* → CHCHCCHC* + H*", "rev-vdW-DF2": [0.1, 0.72, 6.6, 7.8, 8.6], "r²SCAN+rVV10": [0.14, 0.75, 6.3, 7.5, 8.4], "optB88-vdW": [0.15, 0.77, 6.0, 7.3, 8.2], "RPBE": [0.17, 0.8, 5.7, 7.0, 7.9], "bonds_at_the_saddle": "C–H 1.79 Å", "log10_prefactor": 14.1}, {"step": "CHCHCCHC* → CCHCCHC* + H*", "rev-vdW-DF2": [0.12, 0.75, 6.4, 7.6, 8.4], "r²SCAN+rVV10": [0.19, 0.8, 5.8, 7.1, 8.0], "optB88-vdW": [0.17, 0.81, 5.8, 7.1, 8.0], "RPBE": [0.2, 0.84, 5.4, 6.8, 7.8], "bonds_at_the_saddle": "C–H 1.80 Å", "log10_prefactor": 14.2}, {"step": "NO* → NO(g)", "rev-vdW-DF2": [2.66, 2.66, -10.9, -6.1, -2.8], "r²SCAN+rVV10": [2.56, 2.56, -9.8, -5.2, -2.0], "optB88-vdW": [2.6, 2.6, -10.2, -5.5, -2.3], "RPBE": [1.96, 1.96, -3.5, 0.0, 2.5], "log10_prefactor": 17.3}, {"step": "2 H* → H2*, with no saddle by assumption", "times": "3/2", "note": "Many starts of H2* fell apart as they relaxed on the learned potential PET-MAD, so the simulation lets it split and rejoin with no saddle, beside any path that has one. DFT didn't test that.", "reaction_energy_eV": {"rev-vdW-DF2": 0.82, "r²SCAN+rVV10": 0.85, "optB88-vdW": 0.79, "RPBE": 0.76}}, {"step": "H2* → H2(g)", "times": "3/2", "rev-vdW-DF2": [0.26, 0.26, 11.8, 12.2, 12.4], "r²SCAN+rVV10": [0.35, 0.35, 10.9, 11.4, 11.7], "optB88-vdW": [0.2, 0.2, 12.5, 12.7, 12.9], "RPBE": [0.0, 0.0, 13.0, 13.1, 13.1], "log10_prefactor": 14.4}, {"step": "Ni* → Ni(s)", "reaction_energy_eV": {"rev-vdW-DF2": -1.17, "r²SCAN+rVV10": -1.26, "optB88-vdW": -1.11, "RPBE": -1.05}}]}, {"dose": "N2H4", "sum": "CCHCCHC* + 5/2 N2H4(g) → 5 HCN(g) + 7/2 H2(g)", "steps": [{"step": "CCHCCHC* → CCHC* + CHC*", "rev-vdW-DF2": [0.48, 1.47, -1.6, 1.1, 3.0], "r²SCAN+rVV10": [0.52, 1.54, -2.3, 0.5, 2.5], "optB88-vdW": [0.52, 1.48, -1.6, 1.1, 2.9], "RPBE": [0.51, 1.53, -2.2, 0.6, 2.6], "bonds_at_the_saddle": "C–C 2.15 Å", "log10_prefactor": 14.0}, {"step": "N2H4(g) → N2H4*", "times": "5/2", "rev-vdW-DF2": [-1.29, 0.0, 5.2, 5.1, 5.1], "r²SCAN+rVV10": [-1.46, 0.0, 5.2, 5.1, 5.1], "optB88-vdW": [-1.28, 0.0, 5.2, 5.1, 5.1], "RPBE": [-0.39, 0.0, 4.5, 4.0, 3.7]}, {"step": "CCHC* → CHC* + C*", "rev-vdW-DF2": [0.23, 1.26, 0.3, 2.6, 4.2], "r²SCAN+rVV10": [0.21, 1.19, 1.1, 3.3, 4.8], "optB88-vdW": [0.25, 1.28, 0.1, 2.5, 4.1], "RPBE": [0.34, 1.33, -0.3, 2.1, 3.8], "bonds_at_the_saddle": "C–C 2.03 Å", "log10_prefactor": 13.8}, {"step": "N2H4* → 2 NH2*", "times": "5/2", "rev-vdW-DF2": [-1.44, 0.54, 9.0, 9.8, 10.4], "r²SCAN+rVV10": [-1.59, 0.63, 8.0, 9.0, 9.7], "optB88-vdW": [-1.46, 0.48, 9.6, 10.3, 10.9], "RPBE": [-1.36, 0.51, 9.3, 10.1, 10.7], "bonds_at_the_saddle": "N–N 2.11 Å", "log10_prefactor": 14.5}, {"step": "CHC* → CH* + C*", "times": "2", "rev-vdW-DF2": [0.44, 1.3, -0.6, 1.7, 3.4], "r²SCAN+rVV10": [0.66, 1.51, -2.8, -0.1, 1.8], "optB88-vdW": [0.42, 1.31, -0.7, 1.6, 3.3], "RPBE": [0.5, 1.35, -1.1, 1.3, 3.1], "bonds_at_the_saddle": "C–C 1.96 Å", "log10_prefactor": 13.2}, {"step": "NH2* → NH* + H*", "times": "5", "rev-vdW-DF2": [-0.38, 0.74, 7.2, 8.2, 9.0], "r²SCAN+rVV10": [-0.31, 0.8, 6.5, 7.7, 8.5], "optB88-vdW": [-0.32, 0.82, 6.3, 7.5, 8.3], "RPBE": [-0.23, 0.87, 5.7, 7.0, 8.0], "bonds_at_the_saddle": "N–H 1.36 Å", "log10_prefactor": 14.7}, {"step": "CH* → C* + H*", "times": "2", "rev-vdW-DF2": [0.43, 1.3, 0.7, 3.0, 4.5], "r²SCAN+rVV10": [0.42, 1.27, 1.0, 3.2, 4.7], "optB88-vdW": [0.48, 1.36, 0.1, 2.5, 4.1], "RPBE": [0.58, 1.43, -0.7, 1.8, 3.5], "bonds_at_the_saddle": "C–H 1.73 Å", "log10_prefactor": 14.4}, {"step": "NH* → H* + N*", "times": "5", "rev-vdW-DF2": [0.29, 1.37, 0.8, 3.1, 4.7], "r²SCAN+rVV10": [0.36, 1.47, -0.3, 2.2, 3.9], "optB88-vdW": [0.32, 1.43, 0.2, 2.6, 4.3], "RPBE": [0.35, 1.4, 0.5, 2.8, 4.4], "bonds_at_the_saddle": "N–H 1.39 Å", "log10_prefactor": 15.1}, {"step": "C* + N* → CN*", "times": "5", "rev-vdW-DF2": [-0.42, 1.44, -1.7, 1.0, 2.8], "r²SCAN+rVV10": [-0.78, 1.46, -1.9, 0.7, 2.6], "optB88-vdW": [-0.45, 1.45, -1.8, 0.9, 2.7], "RPBE": [-0.55, 1.4, -1.2, 1.3, 3.1], "bonds_at_the_saddle": "C–N 1.88 Å", "log10_prefactor": 13.6}, {"step": "CN* + H* → HCN*", "times": "5", "rev-vdW-DF2": [-0.07, 1.0, 3.3, 5.2, 6.5], "r²SCAN+rVV10": [0.06, 1.1, 2.3, 4.3, 5.7], "optB88-vdW": [-0.07, 1.02, 3.1, 5.0, 6.3], "RPBE": [-0.09, 1.0, 3.3, 5.2, 6.5], "bonds_at_the_saddle": "C–H 1.66 Å", "log10_prefactor": 13.9}, {"step": "HCN* → HCN(g)", "times": "5", "rev-vdW-DF2": [1.7, 1.7, -0.9, 2.2, 4.3], "r²SCAN+rVV10": [1.92, 1.92, -3.2, 0.3, 2.7], "optB88-vdW": [1.55, 1.55, 0.7, 3.5, 5.4], "RPBE": [0.83, 0.83, 8.3, 9.8, 10.8], "log10_prefactor": 17.1}, {"step": "2 H* → H2*, with no saddle by assumption", "times": "7/2", "values": "as above"}, {"step": "H2* → H2(g)", "times": "7/2", "values": "as above"}]}]}, "competing_reactions": {"fastest_steps_of_each_reactant_and_ligand": {"NiCp(NO)*": [{"step": "NiCp(NO)* → Ni(Cp)* + NO*", "values": "as above"}, {"step": "NiCp(NO)* → Ni(NO)* + (Cp)*", "note": "Its top isn't a converged saddle, but is held where a learned potential's was.", "rev-vdW-DF2": [-0.12, 6.8, 7.7, 8.4], "r²SCAN+rVV10": [-0.04, 0.76, 5.0, 6.3, 7.1], "optB88-vdW": [-0.01, 0.73, 5.3, 6.5, 7.3], "RPBE": [0.45, 1.37, -1.5, 0.9, 2.6], "log10_prefactor": 12.9}, {"step": "NiCp(NO)* → Ni(cyclo[CCHCHCHCH])(NO)* + H*", "rev-vdW-DF2": [-0.58, 0.76, 6.3, 7.5, 8.3], "r²SCAN+rVV10": [-0.47, 0.86, 5.3, 6.6, 7.6], "optB88-vdW": [-0.4, 0.89, 5.0, 6.4, 7.4], "RPBE": [0.21, 1.11, 2.7, 4.4, 5.7], "bonds_at_the_saddle": "C–H 1.61 Å", "log10_prefactor": 14.2}, {"step": "NiCp(NO)* → NiCp(NO)(g)", "rev-vdW-DF2": [2.17, 2.17, -5.4, -1.5, 1.2], "r²SCAN+rVV10": [2.57, 2.57, -9.6, -5.0, -1.7], "optB88-vdW": [2.23, 2.23, -6.1, -2.0, 0.8], "RPBE": [0.56, 0.56, 11.8, 12.7, 13.1], "log10_prefactor": 17.6}], "N2H4*": [{"step": "N2H4* → 2 NH2*", "values": "as above"}, {"step": "N2H4* → NH2NH* + H*", "rev-vdW-DF2": [-0.51, 0.92, 6.0, 7.3, 8.2], "r²SCAN+rVV10": [-0.64, 1.0, 5.1, 6.6, 7.6], "optB88-vdW": [-0.47, 0.96, 5.5, 6.9, 7.9], "RPBE": [-0.36, 0.99, 5.2, 6.6, 7.7], "bonds_at_the_saddle": "N–H 1.57 Å", "log10_prefactor": 15.4}, {"step": "N2H4* → N2H4(g)", "rev-vdW-DF2": [1.29, 1.29, 4.2, 6.4, 7.9], "r²SCAN+rVV10": [1.46, 1.46, 2.3, 4.8, 6.6], "optB88-vdW": [1.28, 1.28, 4.3, 6.5, 8.0], "RPBE": [0.39, 0.39, 13.0, 13.1, 13.1], "log10_prefactor": 17.7}], "(Cp)*": [{"step": "(Cp)* → CHCHCHCHCH*", "values": "as above"}, {"step": "(Cp)* → cyclo[CCHCHCHCH]* + H*", "rev-vdW-DF2": [0.67, 1.19, 2.2, 4.2, 5.6], "r²SCAN+rVV10": [0.68, 1.25, 1.6, 3.7, 5.1], "optB88-vdW": [0.72, 1.24, 1.6, 3.7, 5.2], "RPBE": [0.74, 1.28, 1.2, 3.4, 4.9], "bonds_at_the_saddle": "C–H 1.89 Å", "log10_prefactor": 14.7}], "NO*": [{"step": "NO* → N* + O*", "rev-vdW-DF2": [-1.03, 1.33, -0.9, 1.5, 3.2], "r²SCAN+rVV10": [-1.31, 1.22, 0.2, 2.4, 4.0], "optB88-vdW": [-1.06, 1.3, -0.6, 1.7, 3.4], "RPBE": [-0.76, 1.55, -3.2, -0.5, 1.5], "bonds_at_the_saddle": "N–O 1.67 Å", "log10_prefactor": 13.1}, {"step": "NO* → NO(g)", "values": "as above"}]}, "the_precursor_alone": {"about": "One dose and purge of the precursor on the clean face at 400 °C, in rev-vdW-DF2's simulation.", "gases_given_off_less_taken_up_per_nm2": {"H2(g)": 4.8, "NiCp(NO)(g)": -3.5, "NO(g)": 3.5, "C2H2(g)": 0.11, "CO(g)": 0.035, "N2(g)": 0.014, "CpH(g)": 0.0079}, "left_on_each_nm2": {"CCHCHC*": 1.8, "CCHCCHC*": 0.94, "CCHC*": 0.83, "CHCCHC*": 0.72}, "one_of_its_routes": "NiCp(NO)(g) → Ni(s) + CCHCCHC* + 3/2 H2(g) + NO(g)", "steps": [{"step": "NiCp(NO)(g) → NiCp(NO)*", "values": "as above"}, {"step": "NiCp(NO)* → Ni(Cp)* + NO*", "values": "as above"}, {"step": "Ni(Cp)* → Ni* + (Cp)*", "values": "as above"}, {"step": "(Cp)* → CHCHCHCHCH*", "values": "as above"}, {"step": "CHCHCHCHCH* → CHCHCCHCH* + H*", "values": "as above"}, {"step": "CHCHCCHCH* → CHCHCCHC* + H*", "values": "as above"}, {"step": "CHCHCCHC* → CCHCCHC* + H*", "values": "as above"}, {"step": "NO* → NO(g)", "values": "as above"}, {"step": "2 H* → H2*, with no saddle by assumption", "times": "3/2", "values": "as above"}, {"step": "H2* → H2(g)", "times": "3/2", "values": "as above"}, {"step": "Ni* → Ni(s)", "values": "as above"}]}, "by_thermodynamics": {"about": "Each reactant's most favourable overall reaction by itself or with the film, whatever its rate, among the calculated solids and this network's gases, by rev-vdW-DF2's free energy at 300 °C.", "NiCp(NO)": {"reaction": "NiCp(NO)(g) → Ni(s) + 13/4 C(s) + 1/2 CO2(g) + 1/2 N2(g) + 5/4 CH4(g)", "electronic energy, and free energy at 200, 300 and 400 °C with each gas at 1 bar, in eV": {"rev-vdW-DF2": [-4.15, -4.89, -5.03, -5.16], "r²SCAN+rVV10": [-4.46, -5.2, -5.34, -5.47], "optB88-vdW": [-4.29, -5.02, -5.16, -5.29], "RPBE": [-3.62, -4.35, -4.49, -4.63]}, "agreement": "The functionals agree on the sign at 300 °C, where they differ by up to 0.85 eV, or 17% of its mean size."}, "N2H4": {"reaction": "N2H4(g) → 2 H2(g) + N2(g)", "electronic energy, and free energy at 200, 300 and 400 °C with each gas at 1 bar, in eV": {"rev-vdW-DF2": [-0.21, -1.88, -2.13, -2.38], "r²SCAN+rVV10": [-0.06, -1.73, -1.98, -2.23], "optB88-vdW": [-0.34, -2.0, -2.25, -2.51], "RPBE": [-0.4, -2.07, -2.32, -2.57]}, "agreement": "The functionals agree on the sign at 300 °C, where they differ by up to 0.34 eV, or 16% of its mean size."}}, "decomposition_in_the_gas": {"method": "Single points in Gaussian bases in our DFT code, on PBE0-D3(BJ) structures, for the single steps that a search with the learned potential OrbMol-v2 found likeliest. Saddles have transition-state theory's rates, and bonds that break without one a ceiling, from rejoining at every collision. The rates are for 10 Pa of the vapour in 100 Pa of N2, and are forward ones alone, so less is lost where the products rejoin. Surfaces, chains and routes of several steps aren't counted, and can be far faster. Against 5 measured rates of silanes' and aluminium alkyls' eliminations at high pressure, the rates were off by a mean factor of 18.1 in ωB97M-V, 19.8 in PBE0-D3(BJ) and 86.0 in r²SCAN-D4. As free-energy barriers, in ωB97M-V, 8 differences between them of over 0.2 eV (0.68 on average) were 29% off, and 100% had the right sign. So ωB97M-V missed our pass mark (tenfold, with differences under 50% off and 85% right in sign). No transition metal's rate was checked, nor the slowing at low pressure. These rates aren't in the simulation.", "NiCp(NO)": {"fastest_at_400_°C": "NiCp(NO) → NiCp + NO", "doubts": ["Some of these results are doubtful; see the notes after them."], "log10 of a ceiling on the calculated channels' forward rate per second at 200, 300 and 400 °C": {"ωB97M-V": [-5.5, -1.3, 1.3], "PBE0-D3(BJ)": [-10.2, -5.0, -1.4], "r²SCAN-D4": [-22.2, -14.8, -9.7], "ωB97M(2)": [-17.9, -11.3, -6.7], "CCSD(T)": [-17.3, -10.8, -6.3]}, "notes_on_the_results": {"doubts": ["ωB97M-V's energy of NiCp(NO) → NiCp + NO is 108 kJ/mol below CCSD(T)'s 351 (both electronic), so the main value is unsure."]}}, "N2H4": {"fastest_at_400_°C": "N2H4 → 2 NH2", "doubts": ["The total lacks N2H4 → NHNH + H2, which has no rate but may be faster."], "log10 of a ceiling on the calculated channels' forward rate per second at 200, 300 and 400 °C": {"ωB97M-V": [-16.7, -11.6, -8.0], "PBE0-D3(BJ)": [-16.1, -11.1, -7.6], "r²SCAN-D4": [-13.5, -9.0, -5.9], "ωB97M(2)": [-16.8, -11.7, -8.1], "CCSD(T)": [-15.6, -10.7, -7.3]}}}}, "simulated_growth": {"about": "Simulated every 25 °C. Growth is the metal's atoms a nm² in the last cycle, and counts from 0.15. It's unlimited, as in chemical vapour deposition, if it's over 30 or if a dose of the precursor by itself still deposits over a quarter as much after 200 to 1,900 s of it, on the shared steps, which lack any traps or routes that this cycle's add. That deposit may then still be changing, by tenfold or more. What one reactant deposits otherwise is named at about that share, and etching is a net loss of the metal. Such rates assume an endless supply of gas. Self-limited growth needn't be saturated, since the cycle may clear the residues that stop a reactant by itself. A window is where growth is self-limited, the metal's share of the deposit is within 9 at.% of the film's, the precursor doesn't go on depositing with its residues, and no foreign solid is named. One is named only if it's favoured at the end of every dose (in unlimited growth, of the precursor's), among the elements and the incomplete set of compounds, nearly all binary, that were calculated. The face also has to hold over one atom a nm² of each of its foreign elements, even if only in whole ligands, so a solid may be favoured within a window too. Of several, the one that gains most for each of its atoms is named, though another may be more stable. All four functionals put every checked deposition from a halide, a carbonyl or RuO4 too far uphill, by about half of its enthalpy's mean size, so a lack of growth, or etching, may be false even where they agree.", "doubt": "With no Hubbard U, rev-vdW-DF2 forms NiO from its elements with a static energy of -1.50 eV, 40% less in size than r²SCAN+rVV10's -2.51, so it may miss an oxide. The precursor's carbon has no sink in the model's main runs, so any that stays shuts the face, and limits the growth by assumption. A lack of deposition by the precursor alone, or a window's upper end, is therefore no sign that it's stable. In the other limit, if its carbon can also become graphite with no barrier, which may be too easy, the precursor alone first goes on depositing at 300 °C in rev-vdW-DF2. Only bare C atoms and chains become graphite, so any other fragments can jam the face, and delay that by over 100 K. Near or below the simulated amounts of N*, DFT's layers rebuild the face or react, so their saturation is unsure, and a real face may go on reacting. Whether rev-vdW-DF2 has a window rests on which adsorbates are assumed to crowd each other.", "rev-vdW-DF2": {"outcomes": {"50 to 75 °C": "no growth of Ni, with solid Ni3N (which is unstable to its elements at 300 °C, and so stands for an impure film) favoured", "100 to 275 °C": "no growth of Ni, with solid C favoured", "300 to 575 °C": "self-limited growth", "600 to 650 °C": "self-limited growth; the precursor by itself deposits more if its residues can form Ni3C (which is unstable to its elements at 300 °C, and so stands for an impure film)"}, "°C": [100, 150, 200, 250, 300, 350, 400], "Ni in a cycle": [0.0066, 0, 0, 0.0085, 2.6, 3.5, 3.9], "Ni from the precursor alone, with no sink for its carbon": [0, 0, 0, 0, 0, 0, 0.005], "Ni from the precursor alone, if its residues can form solids, and its carbon graphite, with no barrier": [0, 0, 0, 0.007, 2.0, 4.2, 8.6], "earlier_cycles_that_did_grow_where_the_last_doesn't,_if_ten_or_more": {"275 °C": 12}, "C left in broken ligands by its first dose": [7.3, 8.4, 10, 12, 14, 17, 17], "at_275_°C_where_the_cycles_give_no_growth": {"left_on_each_nm2": {"N*": 6.9, "CCHCHC*": 2.4, "CHCCHC*": 1.5, "CCHCCHC*": 0.22}, "most_limiting_step": "C* + N* → CN*, in the dose and purge of N2H4. Its barrier on the bare face is 1.44 eV. Made ten times faster both ways, it raises the growth a few cycles later from 0.044 to 1.9, the most of 34 tried that pile up no residue. Over the last 20 of 200 more cycles the mean growth is 1.9 with that haste, and 0.044 without."}}, "r²SCAN+rVV10": {"outcomes": {"50 to 75 °C": "no growth of Ni, with solid NiO favoured", "100 to 275 °C": "no growth of Ni, with solid C favoured", "300 to 325 °C": "self-limited growth, with solid C favoured", "350 to 525 °C": "self-limited growth", "550 to 650 °C": "self-limited growth; the precursor by itself deposits more if its residues can form Ni3C (which is unstable to its elements at 300 °C, and so stands for an impure film)"}, "°C": [100, 150, 200, 250, 300, 350, 400], "Ni in a cycle": [0.0068, 0, 0.014, 0.02, 0.67, 3.7, 3.7], "Ni from the precursor alone, with no sink for its carbon": [0, 0, 0.0073, 0, 0, 0, 0.0079], "Ni from the precursor alone, if its residues can form solids, and its carbon graphite, with no barrier": [0, 0, 0.0084, 0, 4.9, 4.8, 15], "C left in broken ligands by its first dose": [7.8, 7.5, 8.3, 11, 18, 18, 18], "at_275_°C_where_the_cycles_give_no_growth": {"left_on_each_nm2": {"N*": 8.8, "CCHCHC*": 3.0, "CHCCHC*": 1.1, "NH*": 0.24}, "most_limiting_step": "C* + N* → CN*, in the dose and purge of N2H4. Its barrier on the bare face is 1.46 eV. Made ten times faster both ways, it raises the growth a few cycles later from 0.044 to 0.63, the most of 37 tried that pile up no residue. Over the last 20 of 200 more cycles the mean growth is 0.63 with that haste, and 0.044 without."}}, "optB88-vdW": {"outcomes": {"50 to 275 °C": "no growth of Ni, with solid C favoured", "300 °C": "self-limited growth, with solid Ni3N (which is unstable to its elements at 300 °C, and so stands for an impure film) favoured", "325 to 575 °C": "self-limited growth", "600 to 650 °C": "self-limited growth; the precursor by itself deposits more if its residues can form Ni3C (which is unstable to its elements at 300 °C, and so stands for an impure film)"}, "°C": [100, 150, 200, 250, 300, 350, 400], "Ni in a cycle": [0, 0, 0.0089, 0.01, 3.2, 3.6, 3.9], "Ni from the precursor alone, with no sink for its carbon": [0, 0, 0, 0, 0, 0, 0], "Ni from the precursor alone, if its residues can form solids, and its carbon graphite, with no barrier": [0, 0, 0, 0, 0.023, 4.1, 7.9], "C left in broken ligands by its first dose": [7.5, 9.2, 11, 12, 16, 18, 18], "at_275_°C_where_the_cycles_give_no_growth": {"left_on_each_nm2": {"N*": 8.5, "CCHCHC*": 3.1, "CHCCHC*": 1.0, "CCHCCHC*": 0.093}, "most_limiting_step": "C* + N* → CN*, in the dose and purge of N2H4. Its barrier on the bare face is 1.45 eV. Made ten times faster both ways, it raises the growth a few cycles later from 0.02 to 0.048, the most of 45 tried that pile up no residue. Over the last 20 of 200 more cycles the mean growth is 0.029 with that haste, and 0.018 without."}}, "RPBE": {"outcomes": {"50 to 275 °C": "no growth of Ni, with solid C favoured", "300 °C": "self-limited growth, with solid C favoured", "325 to 650 °C": "self-limited growth"}, "°C": [100, 150, 200, 250, 300, 350, 400], "Ni in a cycle": [0, 0, 0, 0.028, 0.51, 2.1, 3.2], "Ni from the precursor alone, with no sink for its carbon": [0.0054, 0, 0, 0, 0, 0.018, 0.01], "the same if its residues can form solids": [0.0054, 0, 0, 0.013, 0, 0.028, 0.25], "Ni from the precursor alone, if its residues can form solids, and its carbon graphite, with no barrier": [0.0054, 0, 0.021, 0.036, 0.24, 1.7, 7.5], "C left in broken ligands by its first dose": [0.032, 0.86, 4.3, 4.9, 6.8, 9.4, 8.8], "at_275_°C_where_the_cycles_give_no_growth": {"left_on_each_nm2": {"N*": 4.7, "CHCCHCHC*": 0.78, "O*": 0.26, "CCHCCHC*": 0.2}, "most_limiting_step": "C* + N* → CN*, in the dose and purge of N2H4. Its barrier on the bare face is 1.40 eV. Made ten times faster both ways, it raises the growth a few cycles later from 0.11 to 0.57, the most of 21 tried that pile up no residue. Over the last 20 of 200 more cycles the mean growth is 0.41 with that haste, and 0.11 without."}}, "rev-vdW-DF2, if every adsorbate crowds every other": {"50 to 75 °C": "no growth of Ni, with solid Ni3N (which is unstable to its elements at 300 °C, and so stands for an impure film) favoured", "100 to 375 °C": "no growth of Ni, with solid C favoured", "400 °C": "self-limited growth, with solid C favoured", "425 to 625 °C": "self-limited growth", "650 °C": "self-limited growth; the precursor by itself deposits more if its residues can form Ni3C (which is unstable to its elements at 300 °C, and so stands for an impure film)"}}, "one_simulated_cycle": {"about": "Cycle 9 of rev-vdW-DF2's simulation at 350 °C, on each nm². Only the largest amounts are given.", "doses": [{"dose": "NiCp(NO)", "gases_given_off_less_taken_up": {"H2(g)": 4.7, "NiCp(NO)(g)": -3.5, "NO(g)": 2.7, "CO(g)": 0.54, "N2(g)": 0.43, "HCN(g)": 0.14, "CO2(g)": 0.097}, "left_after_its_purge": {"N*": 4.3, "CCHCHC*": 1.6, "CCHCCHC*": 1.0, "CHCCHC*": 0.83, "CCHC*": 0.45, "C2*": 0.1}}, {"dose": "N2H4", "gases_given_off_less_taken_up": {"H2(g)": 5200, "N2H4(g)": -2600, "N2(g)": 2600, "HCN(g)": 16, "NHNH(g)": 2.9, "NH3(g)": 0.065}, "left_after_its_purge": {"N*": 4.5}}]}, "simulated_window_up_to_400_°C": {"rev-vdW-DF2": "300 to 400 °C", "r²SCAN+rVV10": "350 to 400 °C", "optB88-vdW": "325 to 400 °C", "RPBE": "325 to 400 °C", "agreement": "All have one, and share 350 to 400 °C.", "rev-vdW-DF2, if every adsorbate crowds every other": "none", "what the precursor's own deposition leaves of each window if its carbon can also become graphite with no barrier": {"rev-vdW-DF2": "none", "r²SCAN+rVV10": "none", "optB88-vdW": "none", "RPBE": "none"}, "caveat": "Within rev-vdW-DF2's window, a long dose of the precursor by itself favours solid C. It might go on decomposing on that solid, which the model can't show, so a real window may end far lower.", "solids_within_a_cycle": "At 350 °C rev-vdW-DF2 favours solid C after NiCp(NO), by 1.04 eV an atom; and Ni3N (which is unstable to its elements at 300 °C, and so stands for an impure film) after N2H4, by 0.10 eV an atom. The model keeps such atoms on top, for another dose to remove, so a real film may be less pure, or that solid.", "self-limited growth, without the window's other conditions": {"rev-vdW-DF2": "300 to 400 °C", "r²SCAN+rVV10": "300 to 400 °C", "optB88-vdW": "300 to 400 °C", "RPBE": "300 to 400 °C"}}}